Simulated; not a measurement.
{"formula": "RaAl2Si2O8", "space_group": "P-3", "property": "relaxed structure and formation energy", "method": {"name": "r²SCAN", "program": "dft", "known_error": "On oxides and halides in our tests, it missed measured formation enthalpies by 0.07 eV per atom and volumes by 1% on average."}, "notes": ["A learned potential took the relaxation's first steps, and DFT finished it. No distortion of lower symmetry was looked for, except any that an order of spins or orbitals brings, so the crystal may be unstable against one.", "The values with spin–orbit coupling rest on a further run, with no atom moved. All the others leave it out.", "The hull is built from a list of measured and predicted phases of these elements, in the same method. Most of those were relaxed by a learned potential and then loosely by DFT, which in a few left the potential's cell as it was.", "A label such as O1 counts that element's sites, in the structure's order.", "The formation energy is relative to bcc Ra, fcc Al, diamond Si and O₂ molecules.", "Nearly all the compounds of Ra from which the hull is built are copies of like elements' compounds, so a missing competing phase is likelier than usual.", "Radium has no stable isotope, so this crystal is radioactive.", "The gap in r²SCAN is typically 20 to 30% too narrow, by our tests."], "values": {"formation_energy_eV_per_atom": -3.262, "energy_above_hull_meV_per_atom": 0, "cohesive_energy_eV_per_atom": 6.39, "band_gap_eV": 5.32, "gap_is_direct": false, "least_direct_gap_eV": 5.35, "density_g_per_cm3": 3.94, "volume_Å3_per_atom": 15.05, "magnetic_order": "none", "formation_energy_with_spin_orbit_eV_per_atom": -3.26, "band_gap_with_spin_orbit_eV": 5.32, "least_direct_gap_with_spin_orbit_eV": 5.35, "dimensions_of_bonding": 3, "is_polar": false, "nearest_neighbours_Å": {"Si–O": 1.59, "Al–O": 1.7, "Ra–O": 2.93}, "neighbours": {"Ra": "12 O (6 at 2.93 and 6 at 3.36 Å)", "Al": "4 O (1 at 1.70 and 3 at 1.76 Å) [AlO₄ tetrahedron, angles 105 to 113°]", "Si": "4 O (1 at 1.59 and 3 at 1.63 Å) [SiO₄ tetrahedron]", "O1": "1 Si at 1.59 Å and 1 Al at 1.70 Å (Si–O–Al 180°)", "O2": "1 Si at 1.63 Å, 1 Al at 1.76 Å (Si–O–Al 131°) and 2 Ra at 2.93 and 3.36 Å"}, "shortest_distances_of_other_pairs_Å": {"Al–Si": 3.09, "Ra–Si": 3.83, "Ra–Al": 3.88}, "lowest_mixture_of_other_formulas": [{"formula": "RaSi2O5", "space_group": "Pnma", "share_of_atoms": 0.615, "formation_energy_eV_per_atom": -3.146, "structure_is_by_analogy": true}, {"formula": "Al2O3", "space_group": "R-3c", "share_of_atoms": 0.385, "formation_energy_eV_per_atom": -3.308, "structure_is_from": "the Materials Project"}], "energy_above_that_mixture_meV_per_atom": -53}, "structure": {"cell": {"a": 5.35, "c": 7.894}, "sites": [["Ra", "1a", 0, 0, 0], ["Al", "2d", "1/3", "2/3", 0.297], ["Si", "2d", "1/3", "2/3", 0.7141], ["O", "2d", "1/3", "2/3", 0.5128], ["O", "6g", 0.0108, 0.4579, 0.7908]], "relaxed_in": "r²SCAN", "before_relaxation": {"source": "a guess, made by putting other elements into another crystal's structure, with its cell estimated from like compounds, by learned potentials and a fit to DFT's volumes", "space_group": "P-3", "cell": {"a": 5.362, "c": 7.958}, "sites": [["Ra", "1a", 0, 0, 0], ["Al", "2d", "1/3", "2/3", 0.2988], ["Si", "2d", "1/3", "2/3", 0.7121], ["O", "2d", "1/3", "2/3", 0.5129], ["O", "6g", 0.0111, 0.4562, 0.7889]]}}, "notes_on_the_results": {"notes": ["Through its 12 O, Ra shares edges with 6 Ra, 6 Al and 6 Si. Through its 4 O, Al shares edges with 3 Ra, and corners with 4 Si. Through its 4 O, Si shares edges with 3 Ra, and corners with 4 Al.", "Another structure of this formula, one built by analogy with a form of BaAl₂Si₂O₈, in space group C2/c, lies 1 meV per atom below the crystal, which counts as a tie, and its volume is about 3% smaller.", "The relaxed crystal is itself among the listed phases, one built by analogy with a form of BaAl₂Si₂O₈.", "No moments survive from a start with parallel spins.", "The band gap is indirect, from a point near k = (0.11, 0.06, 0.44) to Γ. The least direct gap lies at Γ. Here k is in the reciprocal axes of the conventional cell."]}, "run_times": {"relaxation_and_ground_state": ["The learned potential PET-MAD, first guess at the structure, which DFT may not use (13 atoms): 10 s on 4 vCPUs (AMD EPYC).", "r²SCAN single point, 3 runs (13 atoms): from 13 s (36 k-points) to 24 s (192 k-points) on 4 vCPUs (Intel Xeon), summing to 56 s.", "r²SCAN relaxation (13 atoms, 48 k-points, 8 steps): 22 s on 4 vCPUs (AMD EPYC).", "r²SCAN single point with band energies, 2 runs (13 atoms, 48 k-points): 18 s (bands at 52 k-points) and 23 s (bands at 23 k-points) on 4 vCPUs (Intel Xeon).", "r²SCAN+SOC single point with band energies (13 atoms, 36 k-points, bands at 9 k-points): 9 s on 16 vCPUs (AMD EPYC).", "Together these used 11 vCPU-minutes."]}}